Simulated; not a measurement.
{"material": "amorphous SiO₂/largely crystalline HfO₂ with an oxide layer of 75% Bi and 25% La", "family": "dipole layers between amorphous silica and largely crystalline hafnia", "design": {"dopant": "La", "codopant": "Bi", "share": 75}, "added_cations_1e14_per_cm2": {"Bi": 5.44, "La": 1.81}, "method": "Learned potentials made this structure. NEP89 quenched the two films, and PET-MAD relaxed them, and then, with every mass set to 25 u, melted the middle of the stack at 5000 K, held it at 3200 K for 4.5 ps, cooled it to 1400 K in 9 ps and then to 100 K, and relaxed it. r²SCAN at 500 eV (PAW, Γ point, dipole correction) then relaxed it for up to 12 steps, towards 0.12 eV/Å. Atoms tagged 0 stayed where the potentials put them, and those tagged 2 moved as one body. The undoped stacks' and crystalline oxides' values were calculated beforehand in the DFT code, with the same PAW files. A threshold shift is the vacuum step of a blank, which is the same stack with a layer of HfO₂, less this stack's.", "check_against_measurements": "This method missed its check: for six elements, differences between mean shifts were 0.32 V off, where 0.25 was allowed and predicting no change gives 0.44. That supports a large change's direction, and not its size. The other quantities are unchecked. No measured shift was compared for Bi.", "limits": "There is no silicon channel, gate metal or fixed charge, and the layer was put at the interface by hand. The potentials have no explicit long-range electrostatics. PET-MAD's energies favour large dipoles more than r²SCAN's do, so it probably exaggerates differences between layers. The slab's free faces can set its gap. The melt's height is fixed by an assumed volume for each oxide, which the added thickness mostly repeats.", "note": "This is one small glass. Its step scatters from glass to glass by 0.6 to 1.2 V, depending on the layer, so only the mean of many is a prediction. A state's shares are as the DFT code divides it among the atoms, and another division would give other shares.", "zero_of_the_shifts": "The blank only adds HfO₂ to HfO₂, which should shift nothing, yet its vacuum step lies 0.26 ± 0.05 V from that of the stack with no layer, for an unknown cause. So the zero of these shifts is unsure by about that much, and those from the blank were mostly more negative than the measured ones.", "threshold_shift_of_all_cells_V": {"mean": -0.705, "standard_error": 0.06, "cells": 126, "mean_from_the_stack_with_no_layer": -0.448}, "r2SCAN": {"vacuum_step_hafnia_less_silica_eV": -0.691, "slab_gap_eV": 3.168, "highest_filled_state_shares": {"Si": 0.0, "O": 0.81, "Hf": 0.03, "Bi": 0.15, "La": 0.01}, "lowest_empty_state_shares": {"Si": 0.01, "O": 0.44, "Hf": 0.03, "Bi": 0.49, "La": 0.03}, "threshold_shift_V": -1.087, "largest_force_left_eV_per_angstrom": 0.089, "dopants": {"Bi": {"effective_coordination_number": 4.15, "oxygen_bond_angstrom": 2.242, "share_of_its_oxygens_on_Si": 0.29, "share_of_its_oxygens_on_Hf": 0.71}, "La": {"effective_coordination_number": 4.64, "oxygen_bond_angstrom": 2.354, "share_of_its_oxygens_on_Si": 0.1, "share_of_its_oxygens_on_Hf": 0.8}}, "Si_O_Si_bridges": 44, "oxygens_on_one_Si": 8, "O_O_bonds": 0}, "structure_from_the_learned_potentials": {"cell_angstrom": [10.5, 10.5, 30.0], "elements": "Si O O Si O O O O O O O O O O Si O O O O Si O Si O Si O O O Si O O Si O Si Si O O O O O Si O O Si Si Si Si Si O O O O O O Si Si O O O Si Si Si Si O O O O O O Si Si O O O O O Hf O O Hf Hf O O O Hf Hf O Hf O Hf O O Hf O O O O O O O O O O Hf Hf O Hf O Hf Hf Hf O O Hf O O O O O O O O Hf O O O O O O Hf O O Hf O Hf Hf O Hf O Hf Hf Hf O O O O O Bi O La O La O O Bi O Bi Bi O Bi O Bi O O O", "tags": "01100000110010110111111101010010011001101110101111100110110000110000011012222112121222122211122222122121112111112111221112112121122211112221212211111111111111111111", "positions_angstrom": [[5.218, 5.362, 8.162], [1.269, 5.96, 11.617], [8.086, 3.678, 9.596], [4.324, 3.213, 6.274], [1.137, 1.319, 6.089], [6.629, 0.207, 6.292], [0.399, 10.289, 8.244], [4.559, 6.758, 7.603], [2.43, 3.718, 10.664], [4.819, 1.681, 12.611], [2.836, 3.386, 5.632], [2.194, 7.564, 6.819], [0.859, 8.047, 10.022], [7.838, 1.337, 8.409], [1.568, 3.883, 9.264], [1.558, 5.537, 9.058], [4.456, 1.588, 6.402], [9.08, 9.306, 9.893], [1.913, 7.866, 15.268], [7.922, 2.546, 14.602], [5.423, 5.468, 9.758], [4.491, 9.746, 9.561], [3.791, 0.102, 10.741], [6.08, 2.594, 12.11], [0.028, 6.51, 5.671], [5.292, 9.119, 15.536], [10.154, 7.907, 7.824], [0.701, 6.441, 10.179], [5.563, 3.87, 5.397], [4.366, 4.037, 7.696], [1.857, 4.061, 14.932], [4.326, 9.26, 6.451], [7.028, 4.199, 6.099], [9.36, 4.609, 9.22], [9.632, 5.944, 10.125], [3.38, 8.829, 8.815], [7.637, 2.713, 6.308], [5.665, 8.8, 10.165], [8.419, 6.823, 15.682], [1.472, 2.885, 6.368], [3.812, 5.708, 11.838], [7.605, 9.292, 11.946], [6.178, 8.568, 11.685], [0.607, 7.782, 6.501], [2.437, 4.868, 11.88], [0.201, 0.11, 6.622], [8.881, 10.092, 11.304], [6.129, 6.943, 11.921], [6.747, 2.292, 15.712], [0.162, 7.581, 17.296], [5.163, 9.423, 12.636], [1.792, 2.91, 7.96], [9.182, 0.542, 6.311], [5.357, 5.591, 11.379], [7.804, 2.068, 9.839], [9.522, 5.233, 7.721], [6.365, 2.08, 10.591], [9.11, 1.439, 14.835], [10.381, 8.952, 9.057], [7.81, 1.194, 6.807], [5.103, 0.162, 6.844], [3.623, 8.076, 7.39], [0.026, 3.535, 9.61], [8.724, 1.172, 10.857], [5.194, 0.178, 8.451], [0.514, 9.245, 5.787], [6.644, 5.122, 7.394], [0.252, 3.848, 5.895], [9.777, 5.136, 6.133], [4.19, 0.198, 12.323], [2.185, 4.21, 13.327], [8.309, 4.967, 5.412], [1.331, 1.979, 17.89], [5.403, 8.502, 22.778], [5.404, 5.783, 22.593], [1.906, 7.037, 24.175], [1.905, 5.784, 22.593], [3.65, 7.976, 17.375], [8.871, 5.611, 20.225], [5.401, 1.782, 24.167], [6.789, 1.802, 20.267], [3.651, 0.489, 24.531], [3.566, 1.675, 19.991], [7.152, 9.62, 23.064], [0.153, 4.375, 23.081], [1.9, 3.257, 22.785], [3.428, 8.515, 19.322], [7.15, 2.929, 24.601], [8.9, 1.782, 24.169], [8.903, 3.26, 22.788], [1.944, 4.474, 18.854], [0.098, 1.397, 16.294], [5.275, 4.17, 18.776], [7.152, 8.184, 24.597], [1.896, 0.533, 22.58], [8.907, 5.788, 22.6], [8.9, 0.535, 22.58], [1.905, 8.504, 22.777], [3.922, 6.79, 20.165], [0.151, 2.928, 24.603], [5.401, 0.531, 22.579], [7.417, 8.711, 17.507], [3.653, 4.372, 23.074], [1.842, 0.666, 20.472], [0.169, 4.816, 20.863], [0.144, 3.379, 18.883], [3.654, 8.185, 24.596], [2.084, 5.676, 20.47], [5.399, 5.377, 20.371], [9.148, 5.074, 16.261], [5.353, 9.29, 19.249], [3.639, 4.465, 21.017], [5.404, 7.036, 24.176], [2.899, 0.012, 13.269], [0.867, 10.498, 14.887], [9.698, 5.225, 18.407], [7.15, 0.487, 24.536], [3.656, 5.74, 24.548], [10.212, 10.052, 17.095], [7.104, 9.899, 21.029], [0.257, 1.907, 20.407], [3.654, 9.62, 23.06], [7.203, 4.712, 20.992], [10.12, 9.977, 12.321], [7.154, 5.741, 24.554], [1.377, 2.518, 15.083], [8.904, 8.506, 22.786], [0.334, 9.752, 20.911], [8.701, 1.192, 20.583], [5.403, 3.256, 22.782], [0.161, 5.741, 24.557], [1.9, 1.782, 24.168], [9.146, 7.602, 19.893], [5.254, 0.56, 20.3], [7.373, 8.629, 19.485], [8.856, 10.262, 19.225], [0.155, 9.622, 23.062], [0.148, 0.487, 24.537], [8.906, 7.039, 24.182], [0.045, 8.94, 18.949], [7.153, 4.374, 23.079], [3.53, 9.791, 20.975], [3.651, 2.93, 24.597], [0.158, 8.185, 24.596], [3.115, 4.36, 15.91], [5.315, 1.092, 17.916], [6.576, 0.067, 16.461], [1.557, 7.409, 19.532], [6.338, 6.924, 16.669], [6.68, 6.712, 19.384], [3.537, 2.854, 17.833], [8.774, 3.125, 19.678], [7.308, 2.297, 13.102], [0.934, 0.995, 13.085], [7.307, 4.913, 17.12], [7.072, 3.019, 18.105], [1.957, 6.401, 16.987], [1.925, 9.9, 18.837], [10.173, 8.569, 15.447], [0.68, 5.1, 15.493], [3.174, 9.51, 15.757], [8.538, 4.028, 14.699], [9.57, 2.981, 17.12], [5.87, 4.21, 12.064]]}, "structure_after_r2SCAN": {"cell_angstrom": [10.5, 10.5, 30.0], "elements": "Si O O Si O O O O O O O O O O Si O O O O Si O Si O Si O O O Si O O Si O Si Si O O O O O Si O O Si Si Si Si Si O O O O O O Si Si O O O Si Si Si Si O O O O O O Si Si O O O O O Hf O O Hf Hf O O O Hf Hf O Hf O Hf O O Hf O O O O O O O O O O Hf Hf O Hf O Hf Hf Hf O O Hf O O O O O O O O Hf O O O O O O Hf O O Hf O Hf Hf O Hf O Hf Hf Hf O O O O O Bi O La O La O O Bi O Bi Bi O Bi O Bi O O O", "tags": "01100000110010110111111101010010011001101110101111100110110000110000011012222112121222122211122222122121112111112111221112112121122211112221212211111111111111111111", "positions_angstrom": [[5.218, 5.362, 8.162], [1.248, 5.985, 11.588], [8.073, 3.689, 9.592], [4.324, 3.213, 6.274], [1.137, 1.319, 6.089], [6.629, 0.207, 6.292], [0.399, 10.289, 8.244], [4.559, 6.758, 7.603], [2.436, 3.749, 10.631], [4.738, 1.705, 12.546], [2.836, 3.386, 5.632], [2.194, 7.564, 6.819], [0.858, 8.062, 10.02], [7.838, 1.337, 8.409], [1.558, 3.902, 9.248], [1.531, 5.554, 9.031], [4.456, 1.588, 6.402], [9.06, 9.308, 9.862], [1.724, 8.014, 15.183], [7.641, 2.509, 14.563], [5.405, 5.482, 9.754], [4.485, 9.749, 9.558], [3.763, 0.088, 10.731], [6.007, 2.598, 12.046], [0.028, 6.51, 5.671], [5.054, 9.401, 15.411], [10.154, 7.907, 7.824], [0.679, 6.456, 10.157], [5.563, 3.87, 5.397], [4.366, 4.037, 7.696], [1.623, 4.102, 14.843], [4.326, 9.26, 6.451], [7.028, 4.199, 6.099], [9.347, 4.616, 9.221], [9.612, 5.96, 10.11], [3.38, 8.829, 8.815], [7.637, 2.713, 6.308], [5.662, 8.805, 10.15], [8.236, 6.836, 15.379], [1.472, 2.885, 6.368], [3.78, 5.735, 11.84], [7.6, 9.282, 11.929], [6.164, 8.579, 11.67], [0.607, 7.782, 6.501], [2.405, 4.889, 11.853], [0.201, 0.11, 6.622], [8.855, 10.103, 11.269], [6.097, 6.952, 11.921], [6.303, 2.27, 15.471], [-0.128, 7.53, 17.113], [5.148, 9.437, 12.612], [1.792, 2.91, 7.96], [9.182, 0.542, 6.311], [5.321, 5.604, 11.372], [7.763, 2.084, 9.826], [9.522, 5.233, 7.721], [6.296, 2.109, 10.518], [8.715, 1.352, 14.982], [10.381, 8.952, 9.057], [7.81, 1.194, 6.807], [5.103, 0.162, 6.844], [3.623, 8.076, 7.39], [0.019, 3.548, 9.604], [8.667, 1.18, 10.839], [5.194, 0.178, 8.451], [0.514, 9.245, 5.787], [6.644, 5.122, 7.394], [0.252, 3.848, 5.895], [9.777, 5.136, 6.133], [4.153, 0.198, 12.316], [2.088, 4.21, 13.269], [8.309, 4.967, 5.412], [1.052, 1.973, 17.859], [5.114, 8.536, 22.653], [5.115, 5.817, 22.468], [1.618, 7.071, 24.05], [1.616, 5.818, 22.468], [3.475, 8.045, 17.239], [8.531, 5.746, 20.153], [5.112, 1.816, 24.042], [6.519, 1.81, 20.135], [3.362, 0.523, 24.406], [3.28, 1.721, 19.95], [6.863, 9.654, 22.938], [-0.136, 4.408, 22.956], [1.612, 3.291, 22.66], [3.201, 8.548, 19.202], [6.861, 2.963, 24.476], [8.611, 1.816, 24.044], [8.614, 3.294, 22.663], [1.636, 4.547, 18.722], [-0.152, 1.438, 16.218], [5.024, 4.237, 18.693], [6.863, 8.218, 24.472], [1.608, 0.567, 22.455], [8.618, 5.822, 22.474], [8.611, 0.569, 22.455], [1.616, 8.538, 22.652], [3.66, 6.822, 20.034], [-0.138, 2.962, 24.477], [5.112, 0.565, 22.454], [7.105, 8.587, 17.336], [3.364, 4.406, 22.948], [1.558, 0.694, 20.338], [-0.121, 4.855, 20.738], [-0.143, 3.427, 18.833], [3.366, 8.219, 24.471], [1.794, 5.726, 20.35], [5.132, 5.415, 20.313], [8.907, 5.134, 16.185], [5.107, 9.352, 19.12], [3.339, 4.512, 20.892], [5.115, 7.07, 24.051], [2.852, 0.024, 13.254], [0.688, 10.599, 14.78], [9.317, 5.256, 18.356], [6.861, 0.521, 24.411], [3.367, 5.774, 24.423], [10.043, 10.038, 16.944], [6.872, 9.924, 20.892], [-0.025, 1.939, 20.339], [3.365, 9.654, 22.934], [6.927, 4.649, 20.876], [10.12, 10.011, 12.246], [6.865, 5.774, 24.428], [1.048, 2.586, 14.943], [8.615, 8.54, 22.66], [0.021, 9.802, 20.748], [8.436, 1.142, 20.434], [5.114, 3.29, 22.657], [-0.128, 5.775, 24.432], [1.611, 1.816, 24.043], [8.926, 7.689, 19.751], [4.98, 0.607, 20.191], [7.106, 8.656, 19.312], [8.56, 10.28, 18.994], [-0.134, 9.656, 22.936], [-0.141, 0.521, 24.412], [8.617, 7.073, 24.057], [-0.198, 8.949, 18.786], [6.864, 4.408, 22.954], [3.249, 9.807, 20.848], [3.362, 2.964, 24.472], [-0.131, 8.219, 24.47], [2.87, 4.334, 15.838], [4.976, 1.19, 17.862], [6.344, 0.234, 16.469], [1.314, 7.442, 19.352], [6.114, 7.023, 16.156], [6.536, 6.747, 19.554], [3.252, 2.905, 17.806], [8.486, 3.042, 19.52], [7.254, 2.263, 12.991], [0.943, 1.039, 12.984], [7.022, 5.053, 16.959], [6.801, 3.148, 18.047], [1.74, 6.478, 16.837], [1.689, 9.915, 18.701], [9.99, 8.61, 15.268], [0.469, 5.187, 15.335], [2.955, 9.659, 15.792], [8.277, 3.977, 14.694], [9.414, 3.101, 16.999], [5.816, 4.217, 12.045]]}, "run_times": ["melt and quench of 2 cells with the learned potential PET-MAD, 64 runs (164 atoms): 2,636 to 8,797 s each on 4 vCPUs (AMD EPYC, Intel Xeon).", "r²SCAN relaxation, 127 runs (164 atoms): 116 to 1,249 s each on 16 vCPUs (AMD EPYC, Intel Xeon).", "HSE06 single point, 4 runs (164 atoms): 659 to 1,110 s each on 16 vCPUs (Intel Xeon)."]}